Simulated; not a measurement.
{"formula": "K3Cd2SbO6", "space_group": "C2/m", "property": "point defect", "of": {"defect": "Dy on Cd's site"}, "method": {"name": "r²SCAN supercell at one k-point, searched from several starting structures in PBEsol, corrected for its size, and set against HSE06's band edges, with the 4f electrons of Dy held in the core, as many as Dy³⁺ has", "program": "VASP 6.6.1, with our DFT code for the band edges and the permittivity, and pydefect 0.10.1 for the correction", "known_error": "This sort of defect wasn't checked systematically, but donors' levels deeper than 0.1 eV were 0.4 eV from measured ones on average, and anion vacancies' 0.6 eV; any level at which the 4f shell of Dy gains or loses an electron is missing, and so is any charge that needs one; formation energies were 0.5 eV off for Schottky and Frenkel pairs, nearly all in halides, and a like calculation of neutral oxygen vacancies was 0.8 eV off."}, "notes": ["Charges from +1 to −1 were calculated, in a supercell of 60 atoms whose images lie 9.8 Å apart. There, at one mean-value k-point, away from Γ, VASP relaxed eleven defect structures with PBEsol, and then, with r²SCAN, the best at each charge that the defect held. A relaxation stops, often at its first step in the second functional, once it is predicted to gain under 4 meV more in the first or 8 meV in the second, and that gain is counted. One that runs out of steps may have up to 50 meV left. The size correction (after Kumagai and Oba) uses a static permittivity of 7.8 to 11.8 by axis.", "The remaining notes are on the crystal's structure and ground state.", "The gap of an oxide of Zn, Cd, In or tetravalent Sn in r²SCAN is often half the real one."], "caution": "Some of these results are doubtful; see the notes after them.", "structure": {"cell": {"a": 5.797, "b": 10.029, "c": 6.353, "beta": 107.64}, "sites": [["K", "2a", 0, 0, 0], ["K", "4g", 0, 0.324, 0], ["Cd", "4h", 0, 0.1659, 0.5], ["Sb", "2d", 0, 0.5, 0.5], ["O", "4i", 0.2735, 0, 0.6895], ["O", "8j", 0.2084, 0.3542, 0.6859]], "relaxed_in": "r²SCAN", "starting_structure": "a calculated one from the Alexandria database"}, "values": {"host_band_gap_eV": 3.33, "stable_charges": [1, 0], "transition_levels": [{"charges": "+1/0", "above_valence_band_eV": 3.28, "below_conduction_band_eV": 0.05, "kind": "shallow donor"}], "formation_energy_with_fermi_level_at_valence_band_top_eV": {"+1": -2.12, "0": 1.16}, "formation_energy_with_fermi_level_in_mid_gap_eV": -0.45, "growth_for_these_energies": {"favours_the_defect": "most", "chemical_potentials_from_elements_at_0_K_eV": {"Dy": -6.57, "Cd": -0.6}, "in_equilibrium_with": ["solid KDyO₂ from the Materials Project", "solid K₃DySb₂O₆ from Alexandria"]}}, "ground_state": {"method": "r²SCAN", "program": "our DFT code", "energy_above_hull_meV_per_atom": 0, "magnetic_order": "none"}, "notes_on_the_results": {"notes": ["Aligned by the mean electrostatic potential, HSE06's valence-band top lies 0.76 eV below r²SCAN's, and its conduction-band bottom 0.24 eV above r²SCAN's, whose gap is 2.32 eV with the supercell's settings. These values leave out spin–orbit coupling, which hardly changes the ground state's gap. Unless it is said below, a deep level stays put while those edges move, so its depth changes by that edge's shift.", "The level (+1/0) is shallow: no deeper state of its electron was found by a search that began in PBEsol, and a hydrogen-like model with a calculated band mass of 0.34 free-electron masses binds it by roughly 0.047 eV.", "At a charge of +1, it has 6 O at 2.28 Å, where Cd had 6 O at 2.35 Å.", "The 4f electrons of Dy are held in the core, so any band edge, level or trapping that they would bring is left out. At a charge of −1 the extra electrons spread widely from each of the search's usual starting structures that settled in PBEsol, whose conduction band lies too low. So four distorted starting structures were relaxed again at a k-point where that band lies 0.87 eV higher. The lowest structure that kept those electrons localised was relaxed in r²SCAN at the usual k-point, and kept them there too.", "With the Fermi level at the valence-band top, the formation energy is 5.30 eV at a charge of −1. By these runs that charge is never stable, and in a larger cell the defect may not keep it.", "O₂ is taken as no richer than at 1000 K and 1 bar, and all else is at 0 K. With the Fermi level less than 2.12 eV above the valence-band top its energy is below zero, so it would form until it had pushed the Fermi level back.", "Only the nearest neighbours are listed, so longer bonds may be left out. HSE06 often makes so wide a gap too narrow, by a few tenths of an eV or, in the widest, by over 2 eV, so levels may lie further from one edge or both than is given, and one just inside the true gap may be missed. The edges' error also passes into the formation energies of charged states, and of those with a shallow or localised carrier."]}, "run_times": {"this_property": ["Our DFT code, r²SCAN single point (12 atoms, 60 k-points): 20 s on 4 vCPUs (Intel Xeon Platinum 8259CL).", "Our DFT code, HSE06 single point with band energies (12 atoms, 63 k-points, bands at 4 k-points): 2.4 min on 16 vCPUs (Intel Xeon).", "Our DFT code, r²SCAN single point with band energies (12 atoms, 5×5×5 k-mesh, bands at 4 k-points): 20 s on 4 vCPUs (Intel Xeon).", "Our DFT code, r²SCAN DFPT Γ-point phonons, permittivity and Born charges with their ground state (12 atoms, 100 k-points, further k-points of its own for the field's response): 39 s on 16 vCPUs (Intel Xeon).", "pydefect, finite-size charge corrections, 14 runs: 1 to 3 s each on 4 vCPUs (AMD EPYC), summing to 28 s.", "Its runs, timed or not, include those on the perfect crystal, and any on an element, but not those behind its hull of competing phases."]}}